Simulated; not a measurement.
{"formula": "Sc5Rh6Ga", "space_group": "Immm", "property": "plasma frequency and Fermi velocity", "method": {"name": "r²SCAN", "program": "The DFT code and BoltzTraP2 26.3.1", "known_error": "In our tests on 28 metals, its plasma frequencies missed the measured ones by 13% in the median and were mostly too high, most of all in the magnets Fe and FeSn, at 1.7 and 2.6 times the measured."}, "notes": ["BoltzTraP2 interpolated the bands from 3306 irreducible k-points. The sums over the Fermi surface are at 300 K, without spin–orbit coupling. The plasma frequency is Drude's, unscreened. All electrons are taken to have one mean free path λ, which isn't calculated. Correlations that make electrons heavier are left out."], "values": {"plasma_frequency_eV": 3.22, "rms_fermi_velocity_1e5_m_per_s": 5.29, "resistivity_times_mean_free_path_1e-16_ohm_m2": 26.7, "lowest_plasma_frequency_eV": 3.0, "highest_plasma_frequency_eV": 3.5, "resistivity_times_mean_free_path_along_best_axis_1e-16_ohm_m2": 22.8, "resistivity_times_mean_free_path_along_worst_axis_1e-16_ohm_m2": 30.5}, "structure": {"cell": {"a": 4.477, "b": 6.372, "c": 13.412}, "sites": [["Sc", "2a", 0, 0, 0], ["Sc", "4i", 0, 0, 0.3406], ["Sc", "4j", 0.5, 0, 0.1691], ["Rh", "4h", 0, 0.2504, 0.5], ["Rh", "8l", 0, 0.2515, 0.165], ["Ga", "2d", 0.5, 0, 0.5]], "relaxed_in": "r²SCAN", "starting_structure": "a calculated one from the Alexandria database"}, "ground_state": {"method": "r²SCAN", "program": "dft", "energy_above_hull_meV_per_atom": 19, "magnetic_order": "none"}, "notes_on_the_results": {"notes": ["The plasma frequency is 3.50 eV along b, 3.12 along c and 3.00 along a, with a root mean square of 3.22. On their own k-mesh, these sums have 0.23 states per eV and atom at the Fermi level.", "The resistivity times λ is 22.8 × 10⁻¹⁶ Ω m² along b, 27.9 along c and 30.5 along a, with a harmonic mean of 26.7."]}, "run_times": {"this_property": ["r²SCAN single point with band energies, 13 runs (12 atoms, 243 k-points): from 10 s (bands at 77 k-points) to 34 s (bands at 826 k-points) on 16 vCPUs, summing to 5.4 min.", "BoltzTraP2, band interpolation and Boltzmann transport, 4 runs (12 atoms, 6 bands): from 5 s (77 irreducible k-points) to 11 s (1,178 irreducible k-points) on 4 vCPUs (AMD EPYC), summing to 29 s.", "BoltzTraP2, band interpolation and Boltzmann transport (12 atoms, 6 bands, 3,306 irreducible k-points): 34 s on 32 vCPUs (AMD EPYC).", "Together these used 1.8 vCPU-hours."]}}